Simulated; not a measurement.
{"title": "On MgCl₂(10-14), one Mg atom takes 2 SMe₂", "sort": "ligand addition", "process": "A model of a step in thermal atomic layer etching. Materials and reagents are varied systematically, so this pair needn't be a known or workable etch.", "surface": "MgCl₂(10-14). The reacting atom is one of the top Mg atoms, chosen for its low coordination. It starts with 5 Cl as neighbours, of which no Cl is terminal.", "notation": "Each energy is that of its equation's right side less the left, so it's negative where energy is released. What isn't in square brackets is a gas. SMe₂ is dimethyl sulfide.", "series": [{"series": "On chlorides, heavier halides and chlorinated surfaces, a metal atom takes 2 SMe₂", "what_changes": "the surface", "here": "MgCl₂(10-14)"}, {"series": "On the (10-14) face of a dichloride of the CdCl₂ type, a metal atom takes 2 SMe₂", "what_changes": "the compound", "here": "MgCl₂"}, {"series": "On MgCl₂(10-14), one Mg atom takes 2 of a neutral base", "what_changes": "the ligand", "here": "SMe₂"}, {"series": "On MgCl₂(10-14), one Mg atom takes one SMe₂ after another", "what_changes": "their number", "here": 2}], "method": {"slab": "The slab was cut from the crystal, at r²SCAN+rVV10's lattice, as a stoichiometric and nonpolar one whose ending the learned potential PET-MAD chose. Both its sides were relaxed in r²SCAN+rVV10 before its lowest atoms were held. For this record DFT relaxed all but the 18 held atoms of the slab's 72 (Mg₂₄Cl₄₈), in a periodic cell of 13.03 by 13.03 Å at 113° (1.56 nm²) that is 27.5 Å high.", "dft": "Plane-wave PAW DFT in our DFT code, with a cutoff of 570 eV (around which the plane waves fade out), the Γ point alone, Gaussian smearing of 0.02 eV and a dipole correction. Each gas is one molecule in a box, at the same cutoff. Structures were converged on r²SCAN+rVV10's own forces, to 0.03 eV/Å unless a doubt says otherwise, by our optimiser, in which a learned potential only chooses the next point. Each energy is then a single point with a search for lower electronic states, magnetic ones included. The values in HSE06-D3(BJ), rev-vdW-DF2, RPBE and ωB97M-V are such single points on r²SCAN+rVV10's structures, and not those methods' own minima or saddles. RPBE has no dispersion term, so can put a state that dispersion binds, as it does a large adsorbed molecule, far too high.", "search": "Each changed surface was searched with the potential PET-MAD-S 1.6, learned from r²SCAN without spin, with D3(BJ) added, in 144 to 480 relaxations from random starts, short hot dynamics, ligands placed anew and hops of anions. Only forms in which every ligand is whole and bonded to the reacting atom, and no other metal atom has moved by over 1.6 Å, were counted. Those counts include a deeper search, from new starts and with more moves of anions, for the surface without its Mg atom and 2 Cl. The vacancy was also searched without the limit on moves, which gained 0.1 eV at most. Molecules' shapes and spins were searched with the learned potential OrbMol-v2. DFT relaxed the lowest one or few of each, and its own lowest is given. A lower form may exist.", "crystal": "The bulk crystal is MgCl₂ in the space group R-3m, relaxed in r²SCAN+rVV10, with a 7×7×7 mesh of k-points."}, "known_errors": ["This sort of step hasn't been checked against measurements on surfaces.", "A search with twice the effort and another seed led DFT to a form of one of the changed surfaces over 0.1 eV lower in 11 of 46 repeated cases (by up to 1.33 eV). Those repeats were made without any deeper search. On halides, slabs with 1.5 to 2.1 times the atoms changed 12 cases' energies by 0.076 eV on average (2.1% of their mean size), and by at most 0.22. VASP, on the same structures and where it found the same total moments, changed 26 cases' energies by 0.035 eV on average (1.3% of their mean size), and by at most 0.18. A finer k-mesh changed 24 cases' energies by 0.007 eV on average (0.2% of their mean size), and by at most 0.08.", "With two or more ligands on the atom, one search alone can miss a far lower form. ", "Molecules and crystals passed our check of the changes between like cases, against measured or tabulated enthalpies, which include the vibrations that these energies lack. r²SCAN+rVV10's mean errors, with their shares of the enthalpies' mean size, were 0.17 eV (5%) for 19 sublimations of halides, 0.10 eV (9%) for 13 gaseous dimers and adducts, 0.31 eV (33%) for 9 gas reactions that each exchange two to four F for Cl (half of it from InF₃ alone) and 0.33 eV (35%) for 4 reactions that form gaseous acetylacetonates. In the first two groups its values mostly lie above the enthalpies. On r²SCAN+rVV10's structures the four shares were 4, 8, 50 and 52% in HSE06-D3(BJ); 11, 10, 39 and 46% in rev-vdW-DF2; 43, 42, 41 and 53% in RPBE; 4, 5, 35 and 24% in ωB97M-V.", "Energies are electronic ones, extrapolated to no smearing, with no zero-point, thermal or entropy terms and no spin–orbit coupling. They hold for this slab and coverage, and the slab's size wasn't varied for this case.", "These are differences between minima. No barrier was calculated, nor any decomposition of the ligands, and each gas is the one written molecule, though some would condense or form larger ones."], "values": [{"quantity": "energy for the atom to leave as its plain halide", "definition": "[the starting surface] → [the surface without its Mg atom and 2 Cl] + MgCl₂", "eV": {"r²SCAN+rVV10": 3.39, "HSE06-D3(BJ)": 3.48, "rev-vdW-DF2": 3.07, "RPBE": 1.98, "ωB97M-V": 3.39}, "agreement": "The 4 methods with dispersion agree on the sign, and span 0.41 eV, or 12% of r²SCAN+rVV10's value. RPBE, without dispersion, has the same sign as r²SCAN+rVV10."}, {"quantity": "energy of the whole removal from this site", "definition": "[the starting surface] + 2 SMe₂ → [the surface without its Mg atom and 2 Cl] + MgCl₂(SMe₂)₂", "eV": {"r²SCAN+rVV10": 1.39, "HSE06-D3(BJ)": 1.5, "rev-vdW-DF2": 1.3, "RPBE": 0.73, "ωB97M-V": 1.52}, "agreement": "The 4 methods with dispersion agree on the sign, and span 0.22 eV, or 16% of r²SCAN+rVV10's value. RPBE, without dispersion, has the same sign as r²SCAN+rVV10."}, {"quantity": "energy of the whole removal from the bulk crystal", "definition": "[one Mg atom's share of the bulk crystal] + 2 SMe₂ → MgCl₂(SMe₂)₂", "eV": {"r²SCAN+rVV10": 0.71, "HSE06-D3(BJ)": 0.8, "rev-vdW-DF2": 0.65, "RPBE": 0.28, "ωB97M-V": 0.83}, "agreement": "The 4 methods with dispersion agree on the sign, and span 0.18 eV, or 25% of r²SCAN+rVV10's value. RPBE, without dispersion, has the same sign as r²SCAN+rVV10."}], "notes": ["In 144 relaxations, from the site as it was prepared, the potential found no minimum for the Mg atom with 2 SMe₂ on it, or for a state on the way to it. Most often a ligand was no longer bonded to the reacting atom. So the values that need it aren't given."], "states": {"about": "All of these are r²SCAN+rVV10's, unless a key names another method. An atom's number is its place in the cell, and a bonded neighbour is any atom within about 1.3 times the sum of the covalent radii. A slab's gap and edges are those of the whole thin slab at its k-points, surface states and underside included, so they aren't the material's own. Where a molecule has no bound empty level, its LUMO is a state of its box. The dipole is the whole cell's, and is positive where its positive end is on top. Numbers differ from state to state. Positions are those of the reacting atom, its ligands and their bonded neighbours, or of the atoms around a vacancy, with the vacuum along +z.", "each": [{"state": "the starting surface", "formula": "Mg₂₄Cl₄₈", "bonded_neighbours_Å": {"Mg24": "Cl66 2.39, Cl61 2.39, Cl48 2.44, Cl58 2.56, Cl59 2.56"}, "bonds_that_tie_it_to_the_surface_Å": {"Mg24": [2.39, 2.39, 2.44, 2.56, 2.56]}, "bader_charges_e": {"Mg24": 1.74}, "gap_eV": {"r²SCAN+rVV10": 6.11, "HSE06-D3(BJ)": 6.69}, "band_edges_from_the_vacuum_eV": {"r²SCAN+rVV10": {"highest_filled": -7.84, "lowest_empty": -1.73}, "HSE06-D3(BJ)": {"highest_filled": -8.43, "lowest_empty": -1.74}}, "dipole_e_Å": 0.01, "positions_Å": "Mg24 9.83 1.74 13.87; Cl48 9.98 1.96 11.45; Cl58 9.31 4.24 13.98; Cl59 12.34 2.24 13.98; Cl61 10.53 -0.49 14.39; Cl66 7.51 1.51 14.39"}, {"state": "the surface with 1 SMe₂ on its Mg atom", "formula": "Mg₂₄C₂H₆SCl₄₈", "other_starts_relaxed_by_dft_lie_higher_by_eV": [0.0, 0.02], "bonded_neighbours_Å": {"Mg24": "Cl66 2.43, Cl61 2.43, Cl48 2.57, Cl58 2.60, Cl59 2.61, S73 2.63"}, "bonds_that_tie_it_to_the_surface_Å": {"Mg24": [2.43, 2.43, 2.57, 2.6, 2.61]}, "ligands'_bonds_to_metal_atoms_Å": ["SMe₂: S73–Mg24 2.63"], "rise_from_its_starting_place_Å": 0.34, "bader_charges_e": {"Mg24": 1.73, "S73": -0.11, "sum over the ligands": 0.02}, "gap_eV": {"r²SCAN+rVV10": 5.19, "HSE06-D3(BJ)": 5.77}, "dipole_e_Å": 0.46}, {"state": "SMe₂", "formula": "C₂H₆S", "bader_charges_e": {"S1": 0.01}}, {"state": "the surface without its Mg atom and 2 Cl", "formula": "Mg₂₃Cl₄₆", "bonded_neighbours_Å": {"Cl46": "Mg20 2.39, Mg17 2.39", "Cl63": "Mg23 2.30, Mg17 2.50", "Cl57": "Mg15 2.29, Mg20 2.50", "Mg17": "Cl46 2.39, Cl63 2.50, Cl49 2.51, Cl56 2.58, Cl44 2.59, Cl32 2.61", "Mg23": "Cl63 2.30, Cl62 2.34, Cl56 2.39, Cl54 2.40", "Mg15": "Cl57 2.29, Cl59 2.34, Cl47 2.39, Cl58 2.40", "Cl56": "Mg23 2.39, Mg14 2.50, Mg17 2.58", "Mg14": "Cl44 2.46, Cl31 2.47, Cl40 2.47, Cl56 2.50, Cl41 2.53, Cl54 2.54"}, "gap_eV": {"r²SCAN+rVV10": 5.61, "HSE06-D3(BJ)": 6.21}, "dipole_e_Å": 0.23, "positions_Å": "Mg14 6.40 6.47 11.41; Mg15 13.34 -0.01 13.90; Mg17 9.42 4.27 11.63; Mg23 6.79 4.21 13.86; Cl46 9.98 1.95 11.47; Cl56 6.86 4.01 11.48; Cl57 12.39 2.07 14.11; Cl63 9.07 4.16 14.10"}, {"state": "MgCl₂(SMe₂)₂", "formula": "MgC₄H₁₂S₂Cl₂", "other_starts_relaxed_by_dft_lie_higher_by_eV": [0.0], "bonded_neighbours_Å": {"Mg1": "Cl3 2.25, Cl2 2.25, S4 2.55, S13 2.55"}, "bader_charges_e": {"Mg1": 1.69, "Cl2": -0.86, "Cl3": -0.86, "S4": -0.13, "S13": -0.13}, "homo_lumo_gap_eV": {"r²SCAN+rVV10": 5.7, "HSE06-D3(BJ)": 6.42}, "positions_Å": "Mg1 8.90 9.63 7.92; Cl2 9.79 10.80 6.21; Cl3 7.21 8.16 8.09; S4 8.26 11.42 9.62; C5 9.33 12.81 9.20; C6 6.76 11.88 8.73; H7 10.30 12.63 9.66; H8 9.46 12.87 8.12; H9 8.91 13.73 9.60; H10 6.07 11.04 8.80; H11 6.32 12.77 9.18; H12 6.99 12.07 7.68; S13 10.92 8.35 8.82; C14 10.18 7.10 9.90; C15 11.12 7.40 7.30; H16 9.98 7.57 10.85; H17 9.25 6.74 9.46; H18 10.89 6.28 10.04; H19 11.44 8.10 6.53; H20 11.88 6.63 7.45; H21 10.17 6.95 7.01"}, {"state": "MgCl₂", "formula": "MgCl₂", "bonded_neighbours_Å": {"Mg1": "Cl3 2.17, Cl2 2.17"}, "bader_charges_e": {"Mg1": 1.7, "Cl3": -0.85}}]}, "run_times": ["r²SCAN+rVV10 relaxation in our DFT code, with the learned potential PET-MAD choosing the steps, 6 runs (69 to 81 atoms): 32 to 310 s each on 16 vCPUs (AMD EPYC, Intel Xeon).", "r²SCAN+rVV10 single point in our DFT code, with a search for lower electronic states, 6 runs (69 to 81 atoms): 41 to 112 s each on 16 vCPUs (AMD EPYC, AMD EPYC 9755).", "search for low forms with the learned potential PET-MAD and D3(BJ), 6 runs (69 to 81 atoms): 517 to 1,214 s each on 16 vCPUs (AMD EPYC, Intel Xeon).", "search for low forms with the learned potential PET-MAD and D3(BJ) (72 atoms): 711 s on 32 vCPUs (AMD EPYC).", "rev-vdW-DF2 single point in our DFT code, with a search for lower electronic states, 4 runs (69 to 81 atoms): 30 to 67 s each on 16 vCPUs (AMD EPYC).", "RPBE single point in our DFT code, with a search for lower electronic states, 4 runs (69 to 81 atoms): 20 to 53 s each on 16 vCPUs (AMD EPYC, AMD EPYC 9755).", "HSE06-D3(BJ) single point in our DFT code, with a search for lower electronic states, 3 runs (69 to 72 atoms): 12 to 16 s each on one H200.", "ωB97M-V single point in our DFT code, with a search for lower electronic states, 3 runs (69 to 72 atoms): 26 to 29 s each on one H200.", "HSE06-D3(BJ) single point in our DFT code, with a search for lower electronic states (81 atoms): 14 s on one H100.", "ωB97M-V single point in our DFT code, with a search for lower electronic states (81 atoms): 38 s on one H100.", "search for a molecule's low forms with the learned potential OrbMol-v2, 3 runs (3 to 21 atoms): 8 to 129 s each on 8 vCPUs (AMD EPYC, Intel Xeon).", "r²SCAN+rVV10 relaxation of a molecule in our DFT code, with the learned potential OrbMol-v2 choosing the steps, 4 runs (3 to 21 atoms): 14 to 178 s each on 16 vCPUs (AMD EPYC, Intel Xeon).", "r²SCAN+rVV10 single point of a molecule in our DFT code, with a search for lower electronic states, 2 runs (3 to 9 atoms): 36 to 41 s each on 8 vCPUs (AMD EPYC).", "rev-vdW-DF2 single point of a molecule in our DFT code, with a search for lower electronic states, 2 runs (3 to 9 atoms): 22 to 24 s each on 8 vCPUs (AMD EPYC).", "RPBE single point of a molecule in our DFT code, with a search for lower electronic states, 2 runs (3 to 9 atoms): 12 s each on 8 vCPUs (AMD EPYC).", "HSE06-D3(BJ) single point of a molecule in our DFT code, with a search for lower electronic states, 2 runs (3 to 9 atoms): 25 to 29 s each on 8 vCPUs (AMD EPYC).", "ωB97M-V single point of a molecule in our DFT code, with a search for lower electronic states, 2 runs (3 to 9 atoms): 52 to 81 s each on 8 vCPUs (AMD EPYC).", "r²SCAN+rVV10 single point of a molecule in our DFT code, with a search for lower electronic states, 2 runs (21 atoms): 89 to 207 s each on 16 vCPUs (AMD EPYC 9755, Intel Xeon).", "rev-vdW-DF2 single point of a molecule in our DFT code, with a search for lower electronic states (21 atoms): 47 s on 16 vCPUs (AMD EPYC 9755).", "RPBE single point of a molecule in our DFT code, with a search for lower electronic states (21 atoms): 39 s on 16 vCPUs (Intel Xeon).", "HSE06-D3(BJ) single point of a molecule in our DFT code, with a search for lower electronic states (21 atoms): 13 s on one H100.", "ωB97M-V single point of a molecule in our DFT code, with a search for lower electronic states (21 atoms): 24 s on one H100.", "r²SCAN+rVV10 single point of the bulk crystal in our DFT code, with a search for lower electronic states (3 atoms): 4 s on 16 vCPUs (AMD EPYC).", "rev-vdW-DF2 single point of the bulk crystal in our DFT code, with a search for lower electronic states (3 atoms): 4 s on 16 vCPUs (AMD EPYC).", "RPBE single point of the bulk crystal in our DFT code, with a search for lower electronic states (3 atoms): 4 s on 16 vCPUs (AMD EPYC).", "HSE06-D3(BJ) single point of the bulk crystal in our DFT code, with a search for lower electronic states (3 atoms): 69 s on 16 vCPUs (AMD EPYC).", "ωB97M-V single point of the bulk crystal in our DFT code, with a search for lower electronic states (3 atoms): 16 s on one H200."]}